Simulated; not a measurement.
{"formula": "Ag3Ru(NH3)6(CN)6·2H2O", "space_group": "P-1", "property": "Bader charges", "method": {"name": "r²SCAN+rVV10, with Bader's analysis of the density", "program": "our DFT code", "known_error": "In our tests on over 100 crystals, our DFT code's and VASP's mean charges of an element differed by 0.01 e in the median, and by about 0.3 e at most, in perchlorates, where our DFT code's match a calculation with all the electrons."}, "notes": ["Sites are numbered by element in the order of the structure's list, and are given only where an element's atoms differ by 0.05 e or more.", "A Bader charge is not an oxidation state: in a salt it's usually smaller, and in an alloy it also counts how the atoms share the space.", "Our own script averages the atoms' charges, and gives any maximum of the density on a bond between two like atoms of a non-metal or metalloid to those atoms.", "The remaining notes are on the crystal's structure and ground state.", "Without a U, the gap in r²SCAN+rVV10 of a compound with moments on an open d shell can be several times too narrow.", "r²SCAN+rVV10 can choose the wrong magnetic order, or give one to a crystal that really has none."], "caution": "The crystal's structure or ground state is in some doubt; see the notes after the results.", "structure": {"cell": {"a": 6.967, "b": 7.892, "c": 8.874, "alpha": 88.73, "beta": 89.77, "gamma": 74.03}, "sites": [["Ag", "1a", 0, 0, 0], ["Ag", "2i", 0.439, 0.7999, 0.9683], ["Ru", "1g", 0, 0.5, 0.5], ["C", "2i", 0.0908, 0.2119, 0.0647], ["C", "2i", 0.3829, 0.9396, 0.7681], ["C", "2i", 0.4678, 0.6614, 0.1688], ["O", "2i", 0.1781, 0.9691, 0.3755], ["N", "2i", 0.0226, 0.3595, 0.7081], ["N", "2i", 0.1526, 0.3258, 0.1057], ["N", "2i", 0.1397, 0.6798, 0.5917], ["N", "2i", 0.2819, 0.3427, 0.4354], ["N", "2i", 0.3501, 0.0155, 0.653], ["N", "2i", 0.4883, 0.5852, 0.284], ["H", "2i", 0.051, 0.5588, 0.2091], ["H", "2i", 0.0463, 0.7719, 0.6572], ["H", "2i", 0.0357, 0.7455, 0.2957], ["H", "2i", 0.1665, 0.3107, 0.7438], ["H", "2i", 0.1866, 0.7513, 0.509], ["H", "2i", 0.2688, 0.2884, 0.3336], ["H", "2i", 0.237, 0.995, 0.4695], ["H", "2i", 0.2611, 0.616, 0.6554], ["H", "2i", 0.2906, 0.9367, 0.3077], ["H", "2i", 0.3431, 0.2418, 0.5095], ["H", "2i", 0.3801, 0.416, 0.4167]], "relaxed_in": "r²SCAN+rVV10", "starting_structure": "a calculated one from the Materials Cloud three-dimensional crystals database, as copied in the data set Massive Atomic Diversity"}, "values": {"mean_charges_e": {"Ag": 0.48, "Ru": 1.41, "C": 0.81, "O": -1.22, "N": -1.31, "H": 0.47}, "charges_of_unlike_sites_e": {"N1": -1.13, "N2": -1.45, "N3": -1.15, "N4": -1.16, "N5": -1.48, "N6": -1.47, "H1": 0.47, "H2": 0.45, "H3": 0.43, "H4": 0.43, "H5": 0.44, "H6": 0.44, "H7": 0.62, "H8": 0.44, "H9": 0.59, "H10": 0.45, "H11": 0.45}, "mean_basin_volumes_Å3": {"Ag": 24.0, "Ru": 12.9, "C": 12.9, "O": 18.0, "N": 16.8, "H": 3.0}}, "ground_state": {"method": "r²SCAN+rVV10", "program": "our DFT code", "energy_above_hull_meV_per_atom": 163, "magnetic_order": "ferromagnetic", "kind_of_order_is_decided_in_this_method": false}, "notes_on_the_results": {"notes": ["The remaining notes are on the crystal's structure and ground state.", "The crystal's relaxation moved far from the starting structure.", "The magnetic order is undecided, since the lowest states are too close to rank with confidence.", "The ground state leaves out spin–orbit coupling, which is strong on Ru, and can change or remove the moments, and with them the order and any gap."]}, "run_times": {"this_property": ["Our DFT code, r²SCAN+rVV10 single point with Bader charges (46 atoms, 120 k-points, spin-polarised): 2.3 min on 16 vCPUs (Intel Xeon)."]}}